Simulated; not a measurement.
{"formula": "TaNbSi2Sb2", "space_group": "P4mm", "property": "optical response and colour of a metal", "method": {"name": "r²SCAN", "program": "dft", "known_error": "In our tests on 21 metals, its reflectance near 633 nm missed the measured one by 4 percentage points in the median, but by 19 to 28 in copper, TiN and AuAl₂, and in an earlier test by 38 in VN."}, "notes": ["The spectrum is that of independent particles, without local fields or spin–orbit coupling. The free electrons' damping isn't calculated, but taken as 0.1 eV. The transitions between bands are smeared by 0.1 eV, and their lifetimes, which would smooth peaks and dips, are left out.", "A reflectance is a flat surface's at normal incidence, and the colour is that of its mirror reflection in daylight. They and ε are means over polarisations. The film is free-standing and has that mean ε, and the sunlight is AM1.5G. The sphere is far smaller than the wavelength, and a value for a range is a mean over photon energy.", "The lowest plasmon is taken as the first energy at which ε₁ rises through zero with an ε₂ under 2, or under 5 if that zero is sharp. The strongest peak of energy loss can lie far higher. Over 8 eV ε₁ often grazes zero, so the plasmon can be many eV wide, and another zero could have counted. Its energy hasn't been tested against measurement."], "values": {"unscreened_plasma_energy_of_free_electrons_eV": 2.41, "least_unscreened_plasma_energy_over_polarisations_eV": 2.31, "polarisation_of_plasmon_and_onset": "none, as they are those of the mean ε", "lowest_plasmon_eV": 19.17, "interband_onset_eV": null, "reflectance_percent": {"450 nm": 55, "550 nm": 48, "633 nm": 47, "650 nm": 47}, "permittivity_at_633_nm": {"ε1": 19, "ε2": 16}, "interband_ε2": {"0.5 eV": 14, "0.75 eV": 14, "1 eV": 14, "1.25 eV": 14, "1.5 eV": 15, "2 eV": 16, "3 eV": 25, "5 eV": 22}, "colour_CIELAB": {"L*": 75, "a*": 0, "b*": -6, "C*": 6}, "sunlight_absorbed_by_an_opaque_piece_percent": 52, "daylight_through_a_10_nm_film_percent": 20, "width_of_hyperbolic_range_eV": 0.0, "absorption_of_a_small_sphere_in_water_um2_per_um3": {"400 to 700 nm": 6.1, "700 to 1350 nm": 2.8}, "mean_interband_ε2_from_800_to_2500_nm": 14}, "structure": {"cell": {"a": 3.656, "c": 8.186}, "sites": [["Ta", "1a", 0, 0, 0], ["Nb", "1b", 0.5, 0.5, 0.4776], ["Si", "2c", 0.5, 0, 0.2377], ["Sb", "1a", 0, 0, 0.6217], ["Sb", "1b", 0.5, 0.5, 0.8553]], "relaxed_in": "r²SCAN", "starting_structure": "a calculated one from the Open Quantum Materials Database"}, "ground_state": {"method": "r²SCAN", "program": "dft", "energy_above_hull_meV_per_atom": 33, "magnetic_order": "none"}, "notes_on_the_results": {"notes": ["The free electrons' plasma energy is 2.41 eV (2.5 across c and 2.3 along c). The mean ε₁ first rises through zero at 0.48 eV, but with an ε₂ of 19 that is too damped to count as a plasmon. The lowest zero that is sharp, or has little loss, is the plasmon at 19.17 eV.", "Up to 8 eV, the mean ε₂ of the transitions between bands has local peaks of 30 at 2.8 eV and 22 at 5.0 eV. It is already over 1 at 0.3 eV, the lowest energy that is looked at, so no onset is given. A clear window, in which it stays under 1 just above the plasmon, is looked for only where the plasmon lies under 5 eV.", "At 633 nm, depending on the polarisation, it reflects 45% across c and 49% along c, a contrast of 4 points.", "The absorption of a small sphere of it in water has no strong, clear peak between 0.5 and 5 eV, but rises to 24 μm² per μm³ by 5 eV. The sphere's plasmon needs ε₁ near −3.5 and a small ε₂.", "From 3.45 eV to 4.54 eV, ε₁ is negative for one polarisation and positive for another, and that is the widest of several such stretches. But to count as hyperbolic it has to be larger in size than ε₂ in both, and no such range is 0.05 eV wide. Within that stretch it comes nearest at 3.60 eV, where ε is 4.6 + 21i across c and −2.2 + 22i along c."]}, "run_times": {"this_property": ["r²SCAN single point with independent-particle optics (6 atoms, 576 k-points, 76 bands, k·p interpolation between the k-points): 75 s on 4 vCPUs (Intel Xeon)."]}}